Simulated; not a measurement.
{"step": "CHC* → CH* + C*", "face": "Ni₂Al₃(10-11)", "about": "Part of a network of reactions for the thermal atomic layer deposition of Ni2Al3 on itself. The slab was cut from the crystal at rev-vdW-DF2's lattice (a = 4.023, c = 4.895 Å), and is 8.5 Å thick, with its lowest 56% of atoms held and Al outermost. In rev-vdW-DF2 it had the lowest surface energy of 27 endings of 9 low-index faces that aren't polar, each in its smallest cell, at chemical potentials midway between those of the film's equilibria with its two neighbouring solids. In rev-vdW-DF2's tests of this slab with Cl, CO and an adatom, a finer k-mesh than the energies' moved an energy of adsorption by up to 0.01 eV (0.9%), a wider cell (where the site was the same) by 0.01 eV (0.9%), and more held layers by 0.04 eV (2.9%), where the percentages are of those energies' mean size.", "method": "Plane-wave PAW DFT in our DFT code. rev-vdW-DF2 made the structures and vibrations, from starts that learned potentials proposed, and r²SCAN+rVV10, optB88-vdW and RPBE are single points on those structures. optB88-vdW is close kin to rev-vdW-DF2, so their agreement shows little, and RPBE has no dispersion, so it binds large fragments too weakly. A star marks what is adsorbed. Each fragment is alone in its cell on a clean face, where a film that grows is crowded and rough. Energies are electronic, with no zero-point energy unless they say so. The slab is Al60Ni30, with its lowest 50 atoms held, in a cell of 1.21 nm² by 25 Å, with a dipole correction. Its k-mesh is 2×2 shifted for structures and 3×3 for energies, which are extrapolated from a Gaussian smearing of 0.2 eV. Each energy had a search for lower electronic states. rev-vdW-DF2's also tested for a magnet, and the other methods have spin only where it found one. Wavenumbers are with the slab held still, so by the reduced mass the stretch of a bond to one of its atoms is too low, by up to about half where that atom is much the lighter. Reactants and products are each at their lowest found, and apart, from runs that aren't among those timed here. Atoms count as bonded within 1.22 times the sum of their covalent radii plus 0.1 Å, and hollows of different stacking aren't told apart.", "search": "The learned potential PET-MAD began 18 scans and 40 guesses with the bonds half made, and refined the lowest, which it also tried at 24 other places. Another learned potential climbed from 32 copies of the lowest tops. DFT tried 1 of the lowest paths, and a lower one may exist. Moves between sites and conformers are taken to be faster than the step. One calculator jumped between all these structures, which is the likely cause of any warning on its trajectory's energy.", "known_errors": ["Against 15 barriers of small molecules on Ru, Rh, Ir and NiAl, derived from measurements (three are those of functionals that match molecular beams, one of them RPBE), the mean absolute error was 0.41 eV (46% of the mean size) in rev-vdW-DF2, 0.50 (55%) in r²SCAN+rVV10, 0.35 (39%) in optB88-vdW and 0.16 (18%) in RPBE. On average rev-vdW-DF2 put the 7 from the gas 0.56 eV (77%) too low, the 5 splittings on the surface 0.29 eV (31%) too low and the 3 recombinations 0.28 eV (22%) too high. In rev-vdW-DF2, 29 differences between them of over 0.2 eV (0.87 on average) were 58% off, and 86% had the right sign. So rev-vdW-DF2 missed our pass mark (0.2 eV and 25%, with differences under 50% off and 85% right in sign). RPBE met it. Trends between faces are barely tested. No measured case had a halogen, a precursor or a large ligand, or was on Mo or a silicide.", "A random 162 steps were searched again on PET-MAD alone, about three times as hard and from another seed. In rev-vdW-DF2 its top was over 0.1 eV lower (about 14% of a typical barrier) in 24, and that much higher in 11. Only 10 of the lower ones were converged saddles that lead to the products, and those were at most 0.5 eV lower.", "As a test of the program alone, VASP made r²SCAN+rVV10 single points on the same structures for 1099 steps of smaller fragments without spin. Its barriers differed from our DFT code's by a mean 0.004 eV (0.6% of their mean size), and by at most 0.03."], "outcome": "The top is a saddle that was converged on DFT's forces, with a negative curvature along its mode. DFT relaxations from its two sides gave the structures before and after it. Those could stop at 0.05 eV/Å, so either may be a shelf and no true minimum.", "top_above_the_reactants_eV": {"rev-vdW-DF2": 1.37, "r²SCAN+rVV10": 1.39, "optB88-vdW": 1.41, "RPBE": 1.39, "range": "0.04 eV, 3% of their mean size (0.04 eV without RPBE)"}, "reaction_energy_eV": {"rev-vdW-DF2": -1.52, "r²SCAN+rVV10": -1.87, "optB88-vdW": -1.58, "RPBE": -1.44, "range": "0.43 eV, 27% of their mean size (0.35 eV without RPBE)", "signs": "agree"}, "rates": {"about": "By transition-state theory, at kT/h over the highest in free energy of the top and the two sides, with no tunnelling, diffusion or count of equivalent paths. Where two fragments meet, a constant is per site, and is to be multiplied by both coverages. The adsorbate's atoms vibrate harmonically on a rigid slab, with imaginary modes and those under 50 cm⁻¹ raised to that, which understates the entropy of what is loosely bound.", "°C": [200, 300, 400], "forward": {"rev-vdW-DF2_zero_point_change_to_the_top_eV": -0.05, "rev-vdW-DF2_prefactor_over_the_top_at_300_°C_per_s": "6.0e+12", "log10_rate_constant_per_s": {"rev-vdW-DF2": [-1.3, 1.2, 2.9], "r²SCAN+rVV10": [-1.5, 1.1, 2.8], "optB88-vdW": [-1.7, 0.8, 2.7], "RPBE": [-1.5, 1.0, 2.8], "range": [0.4, 0.4, 0.2], "range_without_RPBE": [0.4, 0.4, 0.2]}}, "backward": {"rev-vdW-DF2_zero_point_change_to_the_top_eV": -0.03, "rev-vdW-DF2_prefactor_over_the_top_at_300_°C_per_s": "1.0e+13", "log10_rate_constant_per_s": {"rev-vdW-DF2": [-17.6, -12.2, -8.4], "r²SCAN+rVV10": [-21.4, -15.3, -11.1], "optB88-vdW": [-18.6, -13.0, -9.1], "RPBE": [-16.9, -11.6, -7.9], "range": [4.5, 3.7, 3.2], "range_without_RPBE": [3.8, 3.1, 2.7]}}}, "in_rev-vdW-DF2": {"apart": {"CHC*": "C to 3 Al; C to 2 Al", "CH*": "C to 4 Al", "C*": "C to 4 Al"}, "along_the_path": {"before": {"eV_against_the_top_on_the_structures_mesh": -0.88, "parting_C1–C2_Å": 1.47, "bonded": "C to 4 Al and 1 Ni; C to 2 Al"}, "top": {"eV_against_the_top_on_the_structures_mesh": 0.0, "parting_C1–C2_Å": 1.99, "bonded": "C to 4 Al and 1 Ni; C to 3 Al"}, "after": {"eV_against_the_top_on_the_structures_mesh": -2.07, "parting_C1–C2_Å": 3.02, "bonded": "C to 4 Al and 1 Ni; C to 4 Al"}}, "at_the_top": {"bonds_to_the_slab_Å": {"C1–Al(s)": [2.04, 2.04, 2.1, 2.14], "C1–Ni(s)": [2.1], "C2–Al(s)": [1.96, 2.03, 2.32]}, "own_bonds_Å": {"C2–H3": 1.1}, "bader_charge_e": -3.59, "bader_charges_e": {"C1": -2.09, "C2": -1.54, "H3": 0.04}, "work_function_eV": {"clean": 3.87, "with_it": 3.9}, "d_band_centre_of_the_bonded_atoms_when_clean_eV": -2.16, "largest_move_of_a_slab_atom_Å": 0.43, "wavenumbers_cm-1": "339i 373 398 469 514 518 736 852 3015", "structure_Å": "C1 0.00 0.00 0.61; C2 -0.42 1.90 1.03; H3 -0.44 2.03 2.12; Ni(s) -0.12 -0.17 -1.48; Al(s) 1.23 1.48 -0.06; Al(s) -1.11 -1.72 0.13; Al(s) -1.81 0.97 -0.01; Al(s) 1.62 -1.16 0.18; Al(s) 0.08 3.90 -0.02"}}, "run_times": ["a search for a fragment's poses with the learned potential PET-MAD (93 atoms): 284 s on 16 vCPUs (Intel Xeon).", "a search for a step's saddles with the learned potential PET-MAD (93 atoms): 827 s on 16 vCPUs (Intel Xeon).", "rev-vdW-DF2 search for a saddle and its ends in our DFT code, with the learned potential PET-MAD choosing the steps (93 atoms): 405 s on 16 vCPUs (Intel Xeon).", "rev-vdW-DF2 relaxation of a slab in our DFT code (90 atoms): 31 s on 16 vCPUs (AMD EPYC).", "rev-vdW-DF2 single point on a slab in our DFT code, with a search for lower electronic states, 3 runs (90 to 93 atoms): 43 to 650 s each on 16 vCPUs (Intel Xeon).", "r²SCAN+rVV10 single point on a slab in our DFT code, with a search for lower electronic states, 2 runs (90 to 93 atoms): 135 to 261 s each on 16 vCPUs (AMD EPYC, Intel Xeon).", "optB88-vdW single point on a slab in our DFT code, with a search for lower electronic states, 2 runs (90 to 93 atoms): 32 to 143 s each on 16 vCPUs (AMD EPYC, Intel Xeon).", "RPBE single point on a slab in our DFT code, with a search for lower electronic states, 2 runs (90 to 93 atoms): 42 to 43 s each on 16 vCPUs (AMD EPYC).", "searches for saddles and their ends with a learned potential, and not DFT (93 atoms): 15 s on one shared H100.", "rev-vdW-DF2 force constants of an adsorbate by finite differences in our DFT code (93 atoms): 435 s on 16 vCPUs (Intel Xeon)."]}